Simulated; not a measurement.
{"title": "A matched pair for the selective deposition of Mo: MoO₂Cl₂, with aniline as the inhibitor, on oxidised W and on HfO₂", "precursor": "MoO₂Cl₂ [dichlorodioxomolybdenum]", "inhibitor": "aniline", "co-reactant": "H₂ [hydrogen]", "series": ["Selective deposition: MoO₂Cl₂ [dichlorodioxomolybdenum], after aniline, on two surfaces. The first is each member in turn, and the second is amorphous HfO₂ with 6.7 OH per nm²", "Selective deposition: MoO₂Cl₂ [dichlorodioxomolybdenum], after each inhibitor, on two surfaces. The first is amorphous WO₃ with 4.1 OH per nm² (a model of tungsten's native oxide), and the second is amorphous HfO₂ with 6.7 OH per nm²"], "method": "Plane-wave PAW DFT, on periodic slabs. Learned potentials quenched any glass and proposed the poses and paths, and r²SCAN+rVV10 refined the lowest, so it gives the structures, bond lengths and charges. The other functionals' energies are single points on those structures, with hybrids only where the slab has a gap. A lower pose or path may exist, and only a few sorts of first reaction were searched. On a layer those were up to three sorts at what is left of the surface, and one attack on the inhibitor.", "known_errors": "Such calculations failed our test of whether they predict a measured selectivity. A kinetic rule, which we fixed beforehand, turned their energies into a call of growth on one surface, on the other, or with no selectivity. It was right for 22 of 50 published cases (44%), where always saying “no selectivity” is right for 25. Of the 25 selective cases it got 6 and had 3 backwards, and it called 9 of the other 25 selective. Where all the functionals agreed it was right for 19 of 38. On 24 further cases it got 11, as does that same guess. This tests the slabs, the energies and that rule together, and says nothing of any one energy's accuracy. The simpler comparisons of rates that are given here weren't tested themselves, and neither they nor the methods' agreement should be read as a forecast of whether or where a film grows. Each surface is one small, ideal patch, which is taken to stay as it is. A rate is that of the most reactive site that was found, however scarce, so a face with few such sites can seem as reactive as one with many. Steps, grain boundaries, dirt, later reactions, the precursor's decomposition in the gas and the growth of nuclei are left out, so a ratio of first steps' rates isn't a film's selectivity. This method's transition states missed our check against measurements: r²SCAN+rVV10 put 18 of 19, mostly of small molecules on silicon and metals, lower against the gas than experiments do, and was off by 0.38 eV on average (76% of their mean size, or 3.7 decades in a rate at 250 °C), and rev-vdW-DF2 by 0.30 eV (59%). A second check judged r²SCAN+rVV10's mean errors by pass marks that we fixed beforehand. Its measurements are mostly of small molecules, and its desorptions mostly of weakly bound ones, near 200 K. The 55 free-energy barriers to desorption from metals were 22% off, mostly too high, which passes, but is no better than guessing one value for all (rev-vdW-DF2 was 30% off, mostly too low, and misses). Without Au and Ag r²SCAN+rVV10's error is 32%, which would miss. The 31 on bare oxides and graphite were 18% off, which passes (rev-vdW-DF2 was 29% off, and misses). The 20 prefactors of desorption were 1.5 decades off, mostly too high, which only just passes, but is no better than guessing one value for all. The 16 free-energy barriers to a first reaction on metals were 26% off, mostly too low, which misses (rev-vdW-DF2 was 26% off, mostly too low, and misses). The 14 free-energy barriers to a layer's decomposition on metals were 51% off, mostly too high, which misses, and is no better than guessing one value for all (rev-vdW-DF2 was 50% off, and misses). The worst was four times too high, in a perfect layer that left its fragments no free site, and 3 more layers gave no value. The 10 chances that a precursor reacts at a collision were 4.2 decades off, too high in 8, which misses, and is no better than guessing one value for all (rev-vdW-DF2 was 4.0 decades off, too high in 8, and misses). About half of those references are our estimates from the dose that saturates a face, whereas the calculation is for its best site. The 12 chances that H₂ or CH₄ reacts at a collision with a metal were 1.6 decades off, too high in 12, which passes (rev-vdW-DF2 was 1.0 decades off, too high in 10, and passes). The 43 full layers' densities were 27% off, which misses. On metals the outcome was right for 42 of 43 molecules that react on heating, and 18 of 27 that leave whole, which misses. Another 5 of its slowest cases hadn't ended. No rate was checked for a precursor of Mo, Ru or Hf, on a native oxide, or for any precursor on a layer.", "definitions": "Energies are electronic ones, in eV, with no zero-point term. A binding energy, a top and a reaction energy count from the surface and the molecule apart, and are negative where they lie lower. A reaction's top is its highest saddle, or what stands in for one, and its products may lie higher still. Its barrier is that top above the whole molecule's bound state, as it's given. No barrier was searched between that state and the gas or a path's start, so the desorption barrier is taken as the binding's size. A reaction's values are those of the site where its path was followed, and its product may lie lower at another. A table of the fastest reaction's rates takes each method's own fastest at each temperature. But on a layer each reaction's way in from the gas was followed too, and gives the top where it's the harder step. A layer's loss counts from the intact layer, with any co-reactant apart. It's that of one of the better-held molecules, so a weaker one may go sooner, and the last ones later. A method that has no value for it is given r²SCAN+rVV10's in the fates. Those and the uptakes are a freshly dosed layer's, before any co-reactant. A star marks what is bound to the surface, and ·H a molecule or ligand that has taken up a hydrogen.", "rates": {"about": "Rates are by transition-state theory, from each named method's energies on r²SCAN+rVV10's structures, with a value for each temperature. The spread is the range of the methods' logarithms. rev-vdW-DF2 and optB88-vdW are close kin, so their agreement shows little. Gases are ideal, with their translation, rigid rotation, symmetry number and spin. Calculated vibrations are r²SCAN+rVV10's harmonic ones, of the whole molecule and of the surface's light atoms that it engages. A small imaginary one counts as real, and any under 50 cm⁻¹ is raised to that. Vibrations from the clean face are r²SCAN+rVV10's harmonic ones for the same sort of state without the inhibitor, so they leave out any entropy that crowding takes. Estimated vibrations come from a rule of ours, which turns a gas's rigid motions into soft vibrations and is fitted to calculated ones, so their prefactors are only typical ones. On 919 calculated states, most of them outside that fit, it misses the free energy's thermal part by 12% on average (about 13-fold in a rate at 280 °C), and by far more with bulky ligands, so it's shifted to match a like calculated state where there is one. Every site is taken to cover 0.2 nm², to match the calculated one, to ignore its neighbours and to trap each molecule that strikes it while it's empty. Desorption follows from that by detailed balance. “At once” marks a constant over kT/h, about 10¹³ s⁻¹, where this theory fails and no spread is given. A reaction's rate is how fast an unreacted site is converted for good, if that were its only reaction. A product can fall back until its by-product leaves, or until a further step uses it up, which is assumed to take a second. Only the time that a site spends unreacted is counted, so a rate can exceed that step's. A reaction with no barrier, whose product lies below the bound molecule, is taken straight from the gas, with no wait as that molecule, so its rate is an upper limit. A layer's group that leaves as a molecule counts as lost only once it's in the gas. The rate includes the wait for a molecule, so it can't exceed the collisions, and methods that all reach that limit may still differ on the barrier. Tunnelling, other conformers and a weakly bound molecule's free gliding are left out, so the spread isn't the whole error. These are single steps on an ideal face, and not rates of growth.", "celsius": [250, 400, 550], "pressures_Pa": {"precursor": 10, "inhibitor": 100, "co-reactant": 100}}, "surfaces": {"oxidised W": {"is": "amorphous WO₃ with 4.1 OH per nm² (a model of tungsten's native oxide)", "note": "This is one patch of 1.5 nm² of one glass, whose sites differ from each other and from other patches'. All of its W is W(VI), where a real native oxide has lower oxides and the metal beneath it, which can take or give electrons.", "slab's_band_edges_from_the_vacuum_eV": {"r²SCAN+rVV10": {"highest_filled": -8.19, "lowest_empty": -5.36}, "HSE06-D3(BJ)": {"highest_filled": -8.97, "lowest_empty": -5.14}}}, "HfO₂": {"is": "amorphous HfO₂ with 6.7 OH per nm²", "note": "This is one patch of 1.2 nm² of one glass, whose sites differ from each other and from other patches'.", "slab's_band_edges_from_the_vacuum_eV": {"r²SCAN+rVV10": {"highest_filled": -5.69, "lowest_empty": -1.4}, "HSE06-D3(BJ)": {"highest_filled": -6.39, "lowest_empty": -1.07}}}}, "precursor_on_the_clean_surfaces": {"oxidised W": {"cell": "1.46 nm², 105 atoms before the gas, 1×1 k-points and 540 eV", "doubts": ["Some of these results are doubtful; see the notes after them."], "whole_molecule": {"held_by": "1 bond between its Mo and the face's O and 2 hydrogen bonds between its Cl and the face's H", "shortest_distances_Å": {"its Mo to the face's O": 2.43, "its Cl to the face's H": 2.55}, "bader_charge_of_the_bound_molecule_e": 0.0, "binding_energy_eV": {"r²SCAN+rVV10": -0.76, "rev-vdW-DF2": -0.54, "optB88-vdW": -0.76, "HSE06-D3(BJ)": -0.87, "ωB97M-V": -0.83, "spread": "0.33 eV (43%)"}, "vibrations": "calculated", "desorption": {"log10_prefactor_per_second_at_400_C": 16.7, "log10_rate_constant_per_second": {"r²SCAN+rVV10": [10.7, 12.1, 12.9], "rev-vdW-DF2": [12.8, "at once", "at once"], "optB88-vdW": [10.7, 12.1, 12.9], "HSE06-D3(BJ)": [9.6, 11.2, 12.2], "ωB97M-V": [10.0, 11.6, 12.5], "spread": [3.2, null, null]}}}, "fastest_reaction_by_r²SCAN+rVV10_at_400_C": {"equation": "O–H* + MoO₂Cl₂ → O–MoO₂Cl* + HCl", "doubts": ["Some of these results are doubtful; see the notes after them."], "sort": "exchange of its Cl with the face's O–H", "lengths_at_its_top_Å": {"O–H, parting": 1.25, "O–H, forming": 1.17, "O–Mo, forming": 2.28}, "barrier_eV": {"r²SCAN+rVV10": 0.47, "rev-vdW-DF2": 0.43, "optB88-vdW": 0.48, "HSE06-D3(BJ)": 0.55, "ωB97M-V": 0.62, "spread": "0.19 eV (40%)"}, "reaction_energy_with_the_by_product_in_the_gas_eV": {"r²SCAN+rVV10": 0.01, "rev-vdW-DF2": 0.1, "optB88-vdW": -0.04, "HSE06-D3(BJ)": -0.15, "ωB97M-V": -0.04, "spread": "0.25 eV"}, "the_same_with_the_product_settled_to_a_lower_form_which_the_rates_do_not_use_eV": {"r²SCAN+rVV10": -0.16, "rev-vdW-DF2": -0.02, "optB88-vdW": -0.15, "HSE06-D3(BJ)": -0.28, "ωB97M-V": -0.26, "spread": "0.26 eV (162%)"}, "desorption_barrier_of_the_by_product_eV": {"r²SCAN+rVV10": 0.44, "rev-vdW-DF2": 0.37, "optB88-vdW": 0.43, "HSE06-D3(BJ)": 0.39, "ωB97M-V": 0.36, "spread": "0.08 eV (18%)"}, "vibrations": "calculated", "log10_prefactor_per_second_at_400_C": 12.0, "notes_on_the_results": {"doubts": ["Its top is that of an earlier step, on the one way that DFT traced back from its path's start, and another way might be lower."]}}, "log10_rate_of_the_fastest_reaction_per_site_per_second": {"r²SCAN+rVV10": [1.4, 1.0], "rev-vdW-DF2": [0.2, 0.0, -0.1], "optB88-vdW": [1.8, 0.9], "HSE06-D3(BJ)": [2.3, 1.6, 1.2], "ωB97M-V": [1.2, 0.7, 0.5]}, "other_reactions": [{"equation": "O–H* + MoO₂Cl₂ → O–MoOCl₂(OH)*", "r²SCAN+rVV10": {"reaction_energy_eV": -0.85}, "notes_on_the_results": {"doubts": ["At 400 °C its product mostly falls back."]}}, {"equation": "MoO₂Cl₂ → MoO₂Cl* + Cl*", "doubts": ["Some of these results are doubtful; see the notes after them."], "r²SCAN+rVV10": {"reaction_energy_eV": -0.58}, "notes_on_the_results": {"doubts": ["At 400 °C its product mostly falls back.", "Its saddle is very loose, or another motion's."]}}], "notes_on_the_results": {"doubts": ["D3's coefficients for W switch near these structures, by a step of about 0.13 eV for each such atom, so HSE06-D3(BJ)'s values are less sure."]}}, "HfO₂": {"cell": "1.19 nm², 105 atoms before the gas, 1×1 k-points and 540 eV", "doubts": ["Some of these results are doubtful; see the notes after them."], "whole_molecule": {"held_by": "2 bonds between its Mo and the face's O, 1 bond between its O and the face's Hf, 1 hydrogen bond between its Cl and the face's H and 1 hydrogen bond between its O and the face's H", "shortest_distances_Å": {"its Mo to the face's O": 2.07, "its O to the face's Hf": 2.21, "its Cl to the face's H": 2.14}, "its_most_stretched_bond": "Mo–Cl, by 9%", "bader_charge_of_the_bound_molecule_e": -0.22, "binding_energy_eV": {"r²SCAN+rVV10": -1.92, "rev-vdW-DF2": -1.5, "optB88-vdW": -1.7, "HSE06-D3(BJ)": -1.88, "ωB97M-V": -1.86, "spread": "0.42 eV (22%)"}, "vibrations": "calculated", "desorption": {"log10_prefactor_per_second_at_400_C": 18.1, "log10_rate_constant_per_second": {"r²SCAN+rVV10": [0.8, 4.7, 7.1], "rev-vdW-DF2": [4.8, 7.8, 9.7], "optB88-vdW": [3.0, 6.4, 8.5], "HSE06-D3(BJ)": [5.0, 7.4], "ωB97M-V": [1.4, 5.1, 7.5]}}}, "fastest_reaction_by_r²SCAN+rVV10_at_400_C": {"equation": "O–H* + MoO₂Cl₂ → O–MoO₂Cl* + HCl", "doubts": ["Some of these results are doubtful; see the notes after them."], "sort": "exchange of its Cl with the face's O–H", "lengths_at_its_top_Å": {"O–H, parting": 1.37, "H–Cl, forming": 1.44, "Mo–O, forming": 1.89}, "barrier_eV": {"r²SCAN+rVV10": 0.59, "rev-vdW-DF2": 0.48, "optB88-vdW": 0.54, "HSE06-D3(BJ)": 0.46, "ωB97M-V": 0.71, "spread": "0.25 eV (42%)"}, "reaction_energy_with_the_by_product_in_the_gas_eV": {"r²SCAN+rVV10": -1.02, "rev-vdW-DF2": -0.77, "optB88-vdW": -0.89, "HSE06-D3(BJ)": -1.1, "ωB97M-V": -1.01, "spread": "0.33 eV (32%)"}, "the_same_with_the_product_settled_to_a_lower_form_which_the_rates_do_not_use_eV": {"r²SCAN+rVV10": -1.22, "rev-vdW-DF2": -0.93, "optB88-vdW": -1.05, "HSE06-D3(BJ)": -1.31, "ωB97M-V": -1.21, "spread": "0.38 eV (31%)"}, "desorption_barrier_of_the_by_product_eV": {"r²SCAN+rVV10": 0.36, "rev-vdW-DF2": 0.33, "optB88-vdW": 0.36, "HSE06-D3(BJ)": 0.38, "ωB97M-V": 0.28, "spread": "0.10 eV (28%)"}, "vibrations": "calculated", "log10_prefactor_per_second_at_400_C": 12.4, "notes_on_the_results": {"doubts": ["An approximate top stands in for its transition state, so its rate is rough.", "Its top is a saddle that a separate search of ours found, and wasn't converged again here."]}}, "log10_rate_of_the_fastest_reaction_per_site_per_second": {"r²SCAN+rVV10": [4.2, 4.2, 4.1], "rev-vdW-DF2": [4.2, 4.2, 4.0], "optB88-vdW": [4.2, 4.2, 4.1], "HSE06-D3(BJ)": [4.2, 4.2, 4.1], "ωB97M-V": [4.2, 4.2, 4.1], "spread": [0.0, 0.0, 0.1]}, "other_reactions": [{"equation": "MoO₂Cl₂ → MoO₂Cl* + Cl*", "doubts": ["Some of these results are doubtful; see the notes after them."], "r²SCAN+rVV10": {"reaction_energy_eV": -1.87}, "notes_on_the_results": {"doubts": ["At 400 °C its product mostly falls back.", "One of its bonds parts where no saddle was located, so its saddle is that of another stage.", "Its saddle is very loose, or another motion's."]}}, {"equation": "O–H* + MoO₂Cl₂ → O–MoOCl₂(OH)*", "doubts": ["Some of these results are doubtful; see the notes after them."], "r²SCAN+rVV10": {"reaction_energy_eV": -1.96}, "notes_on_the_results": {"doubts": ["At 400 °C its product mostly falls back.", "Its reaction energy is that of a lower form of the product, to which no way was calculated."]}}], "notes_on_the_results": {"doubts": ["D3's coefficients for Mo switch near these structures, by a step of about 0.09 eV for each such atom, so HSE06-D3(BJ)'s values are less sure."]}}}, "inhibitor_on_the_clean_surfaces": {"oxidised W": {"cell": "1.46 nm², 105 atoms before the gas, 1×1 k-points and 540 eV", "doubts": ["Some of these results are doubtful; see the notes after them."], "whole_molecule": {"held_by": "1 hydrogen bond between its N and the face's H and 1 hydrogen bond between its H and the face's O", "shortest_distances_Å": {"its N to the face's H": 1.61, "its H to the face's O": 2.29}, "bader_charge_of_the_bound_molecule_e": 0.14, "binding_energy_eV": {"r²SCAN+rVV10": -1.09, "rev-vdW-DF2": -0.98, "optB88-vdW": -1.18, "HSE06-D3(BJ)": -1.11, "ωB97M-V": -1.07, "spread": "0.20 eV (18%)"}, "vibrations": "calculated", "desorption": {"log10_prefactor_per_second_at_400_C": 17.5, "log10_rate_constant_per_second": {"r²SCAN+rVV10": [8.1, 10.2, 11.5], "rev-vdW-DF2": [9.2, 11.1, 12.2], "optB88-vdW": [7.3, 9.6, 11.0], "HSE06-D3(BJ)": [7.9, 10.1, 11.4], "ωB97M-V": [8.4, 10.4, 11.7], "spread": [1.5, 1.2]}}}, "fastest_reaction_by_r²SCAN+rVV10_at_400_C": {"equation": "aniline → C₆H₇N(H)*, with what it took from the face in brackets", "doubts": ["Some of these results are doubtful; see the notes after them."], "sort": "a reaction in which the face's O–H bond parts", "bader_charge_of_the_gas's_atoms_at_its_end_e": 0.36, "reaction_energy_eV": {"r²SCAN+rVV10": -1.31, "rev-vdW-DF2": -1.26, "optB88-vdW": -1.45, "HSE06-D3(BJ)": -1.32, "ωB97M-V": -1.31, "spread": "0.19 eV (15%)"}, "vibrations": "calculated", "notes_on_the_results": {"doubts": ["No barrier was found on the path to its product. By r²SCAN+rVV10 at 400 °C its product mostly falls back, so its rate rests on the assumed further step, and would be higher if that is quicker."]}}, "log10_rate_of_the_fastest_reaction_per_site_per_second": {"r²SCAN+rVV10": [-1.2, -3.8, -4.1], "rev-vdW-DF2": [-1.7, -4.2, -4.7], "optB88-vdW": [0.1, -2.8, -3.8], "HSE06-D3(BJ)": [-1.1, -3.7, -3.8], "spread": [1.8, 1.4, 0.9]}, "other_reactions": [{"equation": "aniline → NHPh* + H*, by N–H scission", "r²SCAN+rVV10": {"reaction_energy_eV": -0.45}, "notes_on_the_results": {"doubts": ["At 400 °C its product mostly falls back."]}}, {"equation": "OH* + aniline → NHPh* + H₂O", "doubts": ["Some of these results are doubtful; see the notes after them."], "r²SCAN+rVV10": {"top_eV": 0.64, "reaction_energy_with_the_by_product_in_the_gas_eV": 0.01, "the_same_with_the_product_settled_to_a_lower_form_which_the_rates_do_not_use_eV": -0.09}, "notes_on_the_results": {"doubts": ["Its top is a constrained structure, and no saddle."]}}], "notes_on_the_results": {"doubts": ["D3's coefficients for W switch near these structures, by a step of about 0.13 eV for each such atom, so HSE06-D3(BJ)'s values are less sure."]}}, "HfO₂": {"cell": "1.19 nm², 105 atoms before the gas, 1×1 k-points and 540 eV", "whole_molecule": {"held_by": "1 bond between its N and the face's Hf and 1 hydrogen bond between its H and the face's O", "shortest_distances_Å": {"its N to the face's Hf": 2.45, "its H to the face's O": 1.93}, "bader_charge_of_the_bound_molecule_e": 0.05, "binding_energy_eV": {"r²SCAN+rVV10": -1.4, "rev-vdW-DF2": -1.18, "optB88-vdW": -1.42, "HSE06-D3(BJ)": -1.54, "ωB97M-V": -1.5, "spread": "0.36 eV (26%)"}, "vibrations": "calculated", "desorption": {"log10_prefactor_per_second_at_400_C": 18.1, "log10_rate_constant_per_second": {"r²SCAN+rVV10": [6.0, 8.7, 10.4], "rev-vdW-DF2": [8.1, 10.3, 11.7], "optB88-vdW": [5.8, 8.6, 10.3], "HSE06-D3(BJ)": [4.7, 7.7, 9.6], "ωB97M-V": [5.1, 8.0, 9.8], "spread": [3.4, 2.6, 2.1]}}}, "fastest_reaction_by_r²SCAN+rVV10_at_400_C": {"equation": "OH* + aniline → NHPh* + H₂O", "sort": "condensation of its N–H with the face's O–H group", "lengths_at_its_top_Å": {"N–H, parting": 1.44, "H–O, forming": 1.11, "Hf–N, forming": 2.28}, "barrier_eV": {"r²SCAN+rVV10": 1.07, "rev-vdW-DF2": 1.0, "optB88-vdW": 1.08, "HSE06-D3(BJ)": 1.08, "ωB97M-V": 1.2, "spread": "0.20 eV (19%)"}, "top_eV": {"r²SCAN+rVV10": -0.33, "rev-vdW-DF2": -0.18, "optB88-vdW": -0.34, "HSE06-D3(BJ)": -0.45, "ωB97M-V": -0.29, "spread": "0.27 eV (82%)"}, "reaction_energy_with_the_by_product_in_the_gas_eV": {"r²SCAN+rVV10": 0.28, "rev-vdW-DF2": 0.39, "optB88-vdW": 0.29, "HSE06-D3(BJ)": 0.1, "ωB97M-V": 0.25, "spread": "0.29 eV (104%)"}, "desorption_barrier_of_the_by_product_eV": {"r²SCAN+rVV10": 0.63, "rev-vdW-DF2": 0.58, "optB88-vdW": 0.65, "HSE06-D3(BJ)": 0.58, "ωB97M-V": 0.6, "spread": "0.07 eV (11%)"}, "vibrations": "calculated", "log10_prefactor_per_second_at_400_C": 13.3}, "log10_rate_of_the_fastest_reaction_per_site_per_second": {"r²SCAN+rVV10": [2.0], "rev-vdW-DF2": [0.3, 1.0, 1.2], "optB88-vdW": [1.1, 1.8, 2.0], "HSE06-D3(BJ)": [2.4, 3.2, 2.9], "ωB97M-V": [1.2, 2.0]}, "other_reactions": [{"equation": "aniline → aniline*, which only swaps a proton with the face", "doubts": ["Some of these results are doubtful; see the notes after them."], "r²SCAN+rVV10": {"reaction_energy_eV": -1.37}, "notes_on_the_results": {"doubts": ["At 400 °C its product mostly falls back.", "Its saddle is very loose, or another motion's.", "Bonds other than its own changed too, and the energies include that.", "Its product is the whole molecule again, so its energy is no scission's, and its rate is only that of the swap."]}}]}}, "inhibitor_layers": {"oxidised W": {"form": "a layer of C₆H₆N from aniline, held by N–W bonds, in place of some of the face's OH (aniline + OH* → C₆H₆N* + H₂O)", "doubts": ["Some of these results are doubtful; see the notes after them."], "molecules_in_the_cell": 4, "molecules_per_nm2": 2.7, "height_Å": 4.0, "bonds_to_the_face": {"N–W": {"for_each_molecule": 1.0, "mean_Å": 1.97}}, "hydrogen_bonds": {"its N–H to the face's O": {"for_each_molecule": 0.5, "mean_Å": 1.96}}, "share_of_the_face_hidden_from_above": 0.68, "widest_opening_from_above_Å": 4.5, "widest_opening_with_one_missing_Å": 6.2, "face's_protons_left_in_the_cell": {"O–H": 2}, "energy_of_adding_the_first_eV": {"r²SCAN+rVV10": -0.05, "rev-vdW-DF2": -0.04, "optB88-vdW": -0.14, "HSE06-D3(BJ)": -0.16, "spread": "0.12 eV"}, "notes_on_the_results": {"doubts": ["By r²SCAN+rVV10 this form wouldn't be taken up in 100 s at 100 Pa and then stay for a second, between 100 and 300 °C, so the layer may not form.", "D3's coefficients for W switch near these structures, by a step of about 0.13 eV for each such atom, so HSE06-D3(BJ)'s values are less sure."]}}, "HfO₂": {"form": "a layer of C₆H₆N from aniline, held by N–Hf bonds, in place of some of the face's OH (aniline + OH* → C₆H₆N* + H₂O)", "molecules_in_the_cell": 5, "molecules_per_nm2": 4.2, "height_Å": 4.2, "bonds_to_the_face": {"N–Hf": {"for_each_molecule": 1.6, "mean_Å": 2.26}}, "share_of_the_face_hidden_from_above": 0.95, "widest_opening_from_above_Å": 1.2, "widest_opening_with_one_missing_Å": 2.3, "face's_protons_left_in_the_cell": {"O–H": 3}, "energy_of_adding_the_first_eV": {"r²SCAN+rVV10": 0.23, "rev-vdW-DF2": 0.34, "optB88-vdW": 0.24, "HSE06-D3(BJ)": 0.04, "ωB97M-V": 0.19, "spread": "0.30 eV (130%)"}, "loss_by_heat": {"equation": "C₆H₆N* + H* → aniline", "doubts": ["Some of these results are doubtful; see the notes after them."], "top_eV": {"r²SCAN+rVV10": 0.67, "rev-vdW-DF2": 0.63, "optB88-vdW": 0.62, "HSE06-D3(BJ)": 0.66, "ωB97M-V": 0.67, "spread": "0.05 eV (7%)"}, "reaction_energy_with_the_by_product_in_the_gas_eV": {"r²SCAN+rVV10": 1.11, "rev-vdW-DF2": 0.84, "optB88-vdW": 1.06, "HSE06-D3(BJ)": 1.26, "ωB97M-V": 1.13, "spread": "0.42 eV (38%)"}, "vibrations": "calculated and estimated", "log10_rate_per_molecule_per_second": {"r²SCAN+rVV10": [4.8, 7.6, 9.0], "rev-vdW-DF2": [6.7, 8.4, 9.4], "optB88-vdW": [4.2, 7.2, 9.0], "HSE06-D3(BJ)": [3.6, 6.8, 8.6], "ωB97M-V": [3.7, 6.9, 8.7], "spread": [3.1, 1.6, 0.8]}, "notes_on_the_results": {"doubts": ["A stretch of its way has no located saddle, and a higher one may lie there.", "Its top has no imaginary vibration among the atoms that were moved, so it's very flat, or needs more of the face to move.", "The layer is crowded, in that its weakest molecule gains 0.5 eV less than a lone one in r²SCAN+rVV10. Any one molecule's loss can relieve that, so a fast loss may only thin the layer."]}}, "loss_by_H₂": {"equation": "C₆H₆N* + H₂ → aniline + H*", "doubts": ["Some of these results are doubtful; see the notes after them."], "top_eV": {"r²SCAN+rVV10": 0.98, "rev-vdW-DF2": 1.0, "optB88-vdW": 1.02, "HSE06-D3(BJ)": 0.96, "ωB97M-V": 1.02, "spread": "0.06 eV (6%)"}, "reaction_energy_with_the_by_product_in_the_gas_eV": {"r²SCAN+rVV10": 1.56, "rev-vdW-DF2": 1.39, "optB88-vdW": 1.67, "HSE06-D3(BJ)": 1.59, "ωB97M-V": 1.56, "spread": "0.28 eV (18%)"}, "vibrations": "calculated", "log10_rate_per_molecule_per_second": {"r²SCAN+rVV10": [-6.9, -4.4, -3.0], "rev-vdW-DF2": [-6.7, -4.5, -3.0], "optB88-vdW": [-7.7, -4.7, -3.2], "HSE06-D3(BJ)": [-6.9, -4.2, -2.8], "ωB97M-V": [-7.1, -4.7, -3.2], "spread": [1.0, 0.5, 0.4]}, "notes_on_the_results": {"doubts": ["A path with a saddle 0.15 eV lower was passed over, for its poorer product or its other stages.", "The layer is crowded, in that its weakest molecule gains 0.5 eV less than a lone one in r²SCAN+rVV10. Any one molecule's loss can relieve that, so a fast loss may only thin the layer."]}}, "notes_on_the_results": {"doubts": ["At 200 °C, with the inhibitor at 100 Pa and what it gives off at 0.1 Pa, this layer's free energy is about 1.2 eV a cell above that of the clean face, by r²SCAN+rVV10 and a lone molecule's thermal terms. So it would fill only with more of the inhibitor, or less of that gas."]}}}, "precursor_on_a_full_layer": {"oxidised W": "It wasn't calculated, since this layer isn't shown to stay at any of these temperatures, by any of the methods.", "HfO₂": {"note": "These take the layer as given, though r²SCAN+rVV10 doesn't show it to stay at 250 or 400 or 550 °C.", "cell": "1.19 nm², with 160 atoms in the slab and its layer, 1×1 k-points and a cutoff of 540 eV", "doubts": ["Some of these results are doubtful; see the notes after them."], "not_searched": ["The clean face's reaction O–H* + MoO₂Cl₂ → O–MoOCl₂(OH)* wasn't searched here."], "whole_molecule": {"held_by": "hydrogen bonding of its O to an inhibitor's H", "shortest_distances_Å": {"its O to an inhibitor's H": 2.2}, "height_of_its_Mo_above_the_undisturbed_layer's_highest_heavy_atom_Å": -0.7, "bader_charge_of_the_bound_molecule_e": -0.09, "binding_energy_eV": {"r²SCAN+rVV10": -0.51, "rev-vdW-DF2": -0.35, "optB88-vdW": -0.58, "HSE06-D3(BJ)": -0.58, "spread": "0.23 eV (45%)"}, "vibrations": "estimated", "desorption": {"log10_rate_constant_per_second": {"r²SCAN+rVV10": [12.8, "at once", "at once"], "rev-vdW-DF2": ["at once", "at once", "at once"], "optB88-vdW": [12.2, "at once", "at once"], "HSE06-D3(BJ)": [12.2, "at once", "at once"]}}}, "fastest_reaction_by_r²SCAN+rVV10_at_400_C": {"doubts": ["Some of these results are doubtful; see the notes after them."], "sort": "exchange of its Cl with the face's O–H", "lengths_at_its_top_Å": {"O–H, parting": 1.41, "H–Cl, forming": 1.42, "Mo–O, forming": 1.82}, "barrier_eV": {"r²SCAN+rVV10": 0.57, "rev-vdW-DF2": 0.69, "optB88-vdW": 0.66, "HSE06-D3(BJ)": 0.83, "spread": "0.26 eV (46%)"}, "top_eV": {"r²SCAN+rVV10": 0.05, "rev-vdW-DF2": 0.34, "optB88-vdW": 0.08, "HSE06-D3(BJ)": 0.24, "spread": "0.29 eV"}, "reaction_energy_with_the_by_product_in_the_gas_eV": {"r²SCAN+rVV10": 0.06, "rev-vdW-DF2": 0.25, "optB88-vdW": 0.05, "HSE06-D3(BJ)": 0.14, "spread": "0.20 eV"}, "vibrations": "calculated and from the clean face and estimated", "log10_prefactor_per_second_at_400_C": 10.7, "notes_on_the_results": {"doubts": ["Its saddle wasn't followed down to the reactants and the products.", "In the learned potential its products didn't keep the equation's bonds while they lay together on the surface, so only their energy apart is given.", "Other bonds changed too, or an inhibitor was pushed up, and the energies include that."]}}, "log10_rate_of_the_fastest_reaction_per_site_per_second": {"r²SCAN+rVV10": [-2.1, -2.1, -2.0], "rev-vdW-DF2": [-4.9, -4.2, -3.8], "optB88-vdW": [-2.4, -2.3, -2.2], "HSE06-D3(BJ)": [-4.0, -3.5, -3.2], "spread": [2.8, 2.1, 1.8]}, "other_reactions": [{"doubts": ["Some of these results are doubtful; see the notes after them."], "notes_on_the_results": {"doubts": ["At 400 °C its product mostly falls back.", "Its saddle wasn't followed down to the reactants and the products."]}}, {"doubts": ["Some of these results are doubtful; see the notes after them."], "r²SCAN+rVV10": {"top_eV": 0.21, "reaction_energy_with_the_by_product_in_the_gas_eV": -0.16}, "notes_on_the_results": {"doubts": ["Its saddle wasn't followed down to the reactants and the products.", "Its saddle is so flat that the precursor's and the reacting atoms' vibrations show no unstable mode, so it may be only a shoulder.", "Other bonds changed too, or an inhibitor was pushed up, and the energies include that."]}}], "notes_on_the_results": {"doubts": ["D3's coefficients for Mo switch near these structures, by a step of about 0.15 eV for each such atom, so HSE06-D3(BJ)'s values are less sure."]}}}, "precursor_on_a_layer_with_one_molecule_missing": {"oxidised W": "It wasn't calculated, since this layer isn't shown to stay at any of these temperatures, by any of the methods.", "HfO₂": {"note": "These take the layer as given, though r²SCAN+rVV10 doesn't show it to stay at 250 or 400 or 550 °C.", "cell": "1.19 nm², with 149 atoms in the slab and its layer, 1×1 k-points and a cutoff of 540 eV", "doubts": ["Some of these results are doubtful; see the notes after them."], "not_searched": ["The clean face's reaction O–H* + MoO₂Cl₂ → O–MoOCl₂(OH)* wasn't searched here.", "The products of scission of its Mo–Cl bond were only the bound precursor, with a bridging ligand."], "whole_molecule": {"held_by": "bonding of its Mo to the face's O, bonding of its O to the face's Hf and bonding of its Cl to the face's Hf", "shortest_distances_Å": {"its Mo to the face's O": 2.04, "its O to the face's Hf": 2.38}, "height_of_its_Mo_above_the_undisturbed_layer's_highest_heavy_atom_Å": -4.0, "bader_charge_of_the_bound_molecule_e": -0.22, "binding_energy_eV": {"r²SCAN+rVV10": -1.29, "rev-vdW-DF2": -0.87, "optB88-vdW": -1.14, "HSE06-D3(BJ)": -1.29, "spread": "0.42 eV (33%)"}, "vibrations": "estimated", "desorption": {"log10_prefactor_per_second_at_400_C": 18.3, "log10_rate_constant_per_second": {"r²SCAN+rVV10": [6.0, 8.7, 10.5], "rev-vdW-DF2": [10.0, 11.9, 13.0], "optB88-vdW": [7.4, 9.8, 11.4], "HSE06-D3(BJ)": [6.0, 8.8, 10.5], "spread": [4.0, 3.2, 2.5]}}}, "fastest_reaction_by_r²SCAN+rVV10_at_400_C": {"doubts": ["Some of these results are doubtful; see the notes after them."], "sort": "exchange of its Cl with the face's O–H", "lengths_at_its_top_Å": {"O–H, parting": 1.4, "H–Cl, forming": 1.44, "Mo–O, forming": 1.89}, "barrier_eV": {"r²SCAN+rVV10": 1.26, "rev-vdW-DF2": 1.03, "optB88-vdW": 1.05, "HSE06-D3(BJ)": 1.28, "spread": "0.25 eV (20%)"}, "top_eV": {"r²SCAN+rVV10": -0.03, "rev-vdW-DF2": 0.16, "optB88-vdW": -0.09, "HSE06-D3(BJ)": -0.01, "spread": "0.25 eV"}, "reaction_energy_with_the_by_product_in_the_gas_eV": {"r²SCAN+rVV10": -0.41, "rev-vdW-DF2": -0.22, "optB88-vdW": -0.4, "HSE06-D3(BJ)": -0.64, "spread": "0.42 eV (102%)"}, "vibrations": "calculated and from the clean face and estimated", "log10_prefactor_per_second_at_400_C": 13.2, "notes_on_the_results": {"doubts": ["Its own way in had a hump, which isn't counted, since in the learned potential another pose gets to the face more easily. No path between the two was searched.", "In DFT its products didn't keep the equation's bonds while they lay together on the surface, so only their energy apart is given.", "Other bonds changed too, or an inhibitor was pushed up, and the energies include that."]}}, "log10_rate_of_the_fastest_reaction_per_site_per_second": {"r²SCAN+rVV10": [-0.7, -0.8, -0.9], "rev-vdW-DF2": [-2.5, -2.2, -2.0], "optB88-vdW": [-0.1, -0.3, -0.5], "HSE06-D3(BJ)": [-0.9, -1.0, -1.0], "spread": [2.4, 1.5]}, "notes_on_the_results": {"doubts": ["Other bonds changed too, or an inhibitor was pushed up, and the energies include that.", "D3's coefficients for Mo switch near these structures, by a step of about 0.14 eV for each such atom, so HSE06-D3(BJ)'s values are less sure."]}}}, "comparison": {"about": "These are calculated steps on ideal slabs, and no forecast of whether or where a film grows, even where the methods agree. A rule that we built on such steps called 22 of 50 published cases of selective deposition rightly (44%), where always saying “no selectivity” gets 25. What follows comes from the same states as the rates above. The precursor's uptake is how often an empty site gains it for at least a second. Where the bound molecule stays that long, every collision is assumed to count, less any that a calculated saddle before that state turns back. Otherwise it's the collisions times the chance of its likeliest reaction that leaves its central atom there. It has a range where a product can fall back or carry that atom off, or where the whole molecule, if it ignored its neighbours, would fill most sites but leaves within a second, as the further step that uses that state up takes a second or no time. Where r²SCAN+rVV10 has a by-product leave within that second, its calculated exit is the further step, and gives no range. By our own criterion the inhibitor stays where a lone molecule takes the layer's form within 100 s at 100 Pa, and then can't return to the gas within a second. A form that loses an H to a metal, or an acidic one to a bare metallic nitride's N or a metal's adsorbed O (whose hop to the metal is assumed), stays instead unless it's over 0.2 eV uphill in free energy, with that H adsorbed or gone as H₂ at 0.1 Pa, and always where we lack the H's energy. The layer is then taken to be complete, unless heat removes one of its molecules, or takes one over the top of a scission on a metal (other than a β hydrogen's), within a second, which may only thin it, and the precursor then has no rate. Nor has it where a form that wouldn't last crosses such a top, or loses one of two fragments other than H, sooner than it returns to the gas. Otherwise, where no form stays the surface is taken to be clean, though a few molecules may still break there, and where only another form does, whose layer wasn't calculated, the precursor has no rate. A layer is full by our own cut-off on what a further molecule gains, and a missing molecule's site is as it was before the inhibitor came. Further bonds, cross-links and reactions of a molecule's leftover ligands are left out, and only a few sorts of loss were searched. A form that has given off a by-product is assumed not to return, though on a hydroxylated oxide it might, by taking a neighbouring OH's proton.", "the_inhibitor's_fate": {"oxidised W": {"r²SCAN+rVV10": ["reacts too slowly to stay", "reacts too slowly to stay", "reacts too slowly to stay"], "rev-vdW-DF2": ["reacts too slowly to stay", "reacts too slowly to stay", "reacts too slowly to stay"], "optB88-vdW": ["reacts too slowly to stay", "reacts too slowly to stay", "reacts too slowly to stay"], "HSE06-D3(BJ)": ["reacts too slowly to stay", "reacts too slowly to stay", "reacts too slowly to stay"]}, "HfO₂": {"r²SCAN+rVV10": ["thins or decomposes", "thins or decomposes", "thins or decomposes"], "rev-vdW-DF2": ["thins or decomposes", "thins or decomposes", "thins or decomposes"], "optB88-vdW": ["thins or decomposes", "thins or decomposes", "thins or decomposes"], "HSE06-D3(BJ)": ["thins or decomposes", "thins or decomposes", "thins or decomposes"], "ωB97M-V": ["thins or decomposes", "thins or decomposes", "thins or decomposes"]}}, "log10_of_the_precursor's_uptake_on_oxidised W_over_that_on_HfO₂": {"without the inhibitor": {"r²SCAN+rVV10": ["-2.3 to -0.5", "-2.8 to -1.4", "-3.1 to -1.9"], "rev-vdW-DF2": ["-4.0 to -1.7", "-4.2 to -2.3", "-4.1 to -2.6"], "optB88-vdW": ["-2.4 to -0.6", "-2.9 to -1.4", "-3.2 to -1.9"], "HSE06-D3(BJ)": ["-1.9 to -0.1", "-2.6 to -0.7", "-2.9 to -1.3"], "ωB97M-V": ["-3.1 to -1.9", -3.4, -3.6], "spread": [2.1, 2.7, 2.3]}}, "at_400_C": {"the inhibitor": "By r²SCAN+rVV10, on oxidised W the inhibitor reacts too slowly to stay, and on HfO₂ it thins or decomposes. On oxidised W the inhibitor's own barrier is rough, as its top is no saddle. On HfO₂ heat removes a better-held molecule of the layer in very roughly 10^-8 s (C₆H₆N* + H* → aniline, +1.1 eV). What that leaves can differ from the calculated gap.", "without the inhibitor": "By r²SCAN+rVV10, on oxidised W the precursor is taken up by reacting (O–H* + MoO₂Cl₂ → O–MoO₂Cl* + HCl), at about 10^1 s⁻¹, or at about 10^3 s⁻¹ if the product of another path (O–H* + MoO₂Cl₂ → O–MoOCl₂(OH)*), which can fall back, is used up at once. On oxidised W that reaction may have an easier way than the one that is given, so the rate may be too low. On HfO₂ the precursor is taken up by reacting (O–H* + MoO₂Cl₂ → O–MoO₂Cl* + HCl), at very roughly 10^4 s⁻¹. On HfO₂ the top is approximate, so the rate is rough. Its calculated uptake is at least tenfold faster on HfO₂ by r²SCAN+rVV10, rev-vdW-DF2, optB88-vdW and ωB97M-V, but left undecided between the two by HSE06-D3(BJ). It's over 1 s⁻¹ on both by r²SCAN+rVV10, optB88-vdW, HSE06-D3(BJ) and ωB97M-V."}}}